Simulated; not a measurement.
{"formula": "C4H9NO2", "space_group": "C2/c", "property": "band gap", "method": {"name": "HSE06, without phonons or spin–orbit coupling, but for the values that name the coupling", "program": "dft", "known_error": "In our tests on crystals of molecules or rare-gas atoms, HSE06's gap was 2 to 4.6 eV narrower than our G₀W₀'s and 3.8 narrower than one measured band gap, though 0.3 above one edge of absorption."}, "notes": ["Coordinates of k are in the reciprocal axes of the conventional cell."], "values": {"band_gap_eV": 6.79, "gap_type": "indirect, but nearly direct", "valence_top_at": "zone-boundary point k = (1, 0, 0)", "conduction_bottom_at": "zone-boundary point k = (0.5, 0.5, 0)", "least_direct_gap_eV": 6.81, "least_direct_gap_at": "zone-boundary point k = (0.5, 0.5, 0)", "band_gap_with_spin_orbit_eV": 6.79}, "structure": {"cell": {"a": 10.237, "b": 8.937, "c": 11.264, "beta": 93.02}, "sites": [["C", "8f", 0.1404, 0.172, 0.3825], ["C", "8f", 0.144, 0.4645, 0.6306], ["C", "8f", 0.1817, 0.0211, 0.2019], ["C", "8f", 0.2095, 0.0336, 0.3373], ["H", "8f", 0.0361, 0.1699, 0.3562], ["H", "8f", 0.0516, 0.1024, 0.8759], ["H", "8f", 0.1001, 0.3666, 0.67], ["H", "8f", 0.0969, 0.4346, 0.1629], ["H", "8f", 0.1268, 0.4591, 0.5341], ["H", "8f", 0.1504, 0.1761, 0.4793], ["H", "8f", 0.1727, 0.0993, 0.986], ["H", "8f", 0.1844, 0.2715, 0.3461], ["H", "8f", 0.1906, 0.199, 0.8616], ["O", "8f", 0.1153, 0.0878, 0.6637], ["O", "8f", 0.2261, 0.1239, 0.1387], ["N", "8f", 0.1519, 0.101, 0.8942]], "relaxed_in": "r²SCAN+rVV10", "starting_structure": "a measured one from the Crystallography Open Database"}, "ground_state": {"method": "r²SCAN+rVV10", "program": "dft", "energy_above_hull_meV_per_atom": 68, "band_gap_eV": 5.47, "magnetic_order": "none"}, "notes_on_the_results": {"notes": ["Spin–orbit coupling doesn't change the gap in r²SCAN on this structure, and so is taken not to change HSE06's."]}, "run_times": {"this_property": ["HSE06 single point with band energies (64 atoms, 16 k-points, bands at 3 k-points): 33 s on 16 vCPUs (Intel Xeon).", "r²SCAN single point, 2 runs (64 atoms): 9 s (18 k-points) and 15 s (96 k-points) on 16 vCPUs (Intel Xeon).", "r²SCAN single point with band energies, 3 runs (64 atoms, 18 k-points): from 12 s (bands at 39 k-points) to 24 s (bands at 54 k-points) on 16 vCPUs (Intel Xeon), summing to 56 s.", "r²SCAN+SOC single point with band energies (64 atoms, 18 k-points, with a search for the band edges over many further k-points): 19 s on 16 vCPUs (Intel Xeon).", "Together these used 35 vCPU-minutes.", "Of these, the runs added for a study of the band edges with spin–orbit coupling (methods run: r²SCAN, r²SCAN+SOC) used 26 vCPU-minutes.", "A calculation may also rest on runs that weren't added for it."]}}